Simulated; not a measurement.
{"formula": "KNaSe", "space_group": "Pnma", "property": "Seebeck coefficient against doping and temperature", "of": {"carriers": "holes"}, "method": {"name": "Boltzmann equation at a constant relaxation time, on r²SCAN's bands with spin–orbit coupling and without rVV10", "program": "The DFT code and BoltzTraP2 26.3.1", "known_error": "In our only tests with gaps over 1 eV in r²SCAN, on three oxides and TiCoSb, whose gaps reach 2.2 eV, it fell short of all 14 measured coefficients, typically by a third. Our checks add no k-points between the lines that a note describes, so a value can occasionally be off by several times what they show, above all where many bands cross near an edge, as in a supercell."}, "notes": ["Each mass is that of one parabolic band with as many holes and the same conductivity or Seebeck coefficient.", "The values without an axis are for grains of all orientations side by side.", "While one sign of carrier conducts, the coefficient depends on how the relaxation time changes with energy, and not on its length. The second set of values has scattering in proportion to the density of states, which in doped crystals missed measurements by more, nearly always falling short, and sometimes had the wrong sign.", "Doping only moves the Fermi level in the static crystal's bands, which is crude at 10²¹ per cm³. Phonon drag and polarons are left out, and whether the crystal can be so doped or so heated isn't calculated.", "The remaining notes are on the crystal's structure and ground state.", "The gap in r²SCAN+rVV10 is typically 20 to 30% too narrow, by our tests."], "caution": "Some of these results are doubtful; see the notes after them.", "values": {"net_doping_per_cm3": [1e+18, 1e+19, 1e+20, 1e+21], "seebeck_coefficient_microvolt_per_K": {"300 K": [599, 403, 223, 84], "600 K": [712, 514, 319, 140], "900 K": [768, 570, 372, 184]}, "seebeck_coefficient_with_scattering_by_density_of_states_microvolt_per_K": {"300 K": [501, 306, 133, 35], "600 K": [625, 427, 235, 74], "900 K": [692, 493, 297, 114]}, "seebeck_coefficient_by_axis_microvolt_per_K": {"a": {"300 K": [571, 375, 197, 76], "600 K": [686, 488, 294, 117], "900 K": [741, 542, 345, 156]}, "b": {"300 K": [630, 433, 250, 103], "600 K": [745, 547, 351, 170], "900 K": [800, 602, 404, 213]}, "c": {"300 K": [620, 423, 236, 73], "600 K": [708, 510, 314, 126], "900 K": [757, 558, 361, 169]}}, "conductivity_over_relaxation_time_1e18_per_ohm_m_s": {"300 K": [0.012, 0.12, 1.1, 9.1], "600 K": [0.0089, 0.089, 0.87, 7.2], "900 K": [0.0065, 0.064, 0.63, 5.5]}, "conductivity_over_relaxation_time_by_axis_1e18_per_ohm_m_s": {"a": {"300 K": [0.018, 0.18, 1.5, 9.7], "600 K": [0.01, 0.1, 0.98, 7.3], "900 K": [0.0066, 0.066, 0.64, 5.2]}, "b": {"300 K": [0.0096, 0.095, 0.94, 9.3], "600 K": [0.0088, 0.088, 0.88, 8.3], "900 K": [0.0075, 0.075, 0.74, 7.0]}, "c": {"300 K": [0.0099, 0.099, 0.98, 8.1], "600 K": [0.0076, 0.076, 0.74, 6.0], "900 K": [0.0053, 0.053, 0.52, 4.4]}}, "fermi_level_below_the_valence_band_top_eV": {"300 K": [-0.11, -0.05, 0.02, 0.12], "600 K": [-0.3, -0.18, -0.05, 0.09], "900 K": [-0.51, -0.34, -0.15, 0.04]}, "conductivity_mass_in_electron_masses": {"300 K": [2.3, 2.3, 2.5, 3.1], "600 K": [3.2, 3.2, 3.2, 3.9], "900 K": [4.4, 4.4, 4.4, 5.1]}, "seebeck_mass_in_electron_masses": {"300 K": [2.3, 2.3, 2.5, 3.0], "600 K": [2.7, 2.7, 2.7, 2.8], "900 K": [2.8, 2.8, 2.8, 2.8]}, "highest_power_factor_over_relaxation_time_1e10_W_per_m_K2_s": {"300 K": 7.6, "600 K": 15, "900 K": 19}, "doping_at_that_power_factor_per_cm3": {"300 K": 5e+20, "600 K": 7e+20, "900 K": 1e+21}, "seebeck_coefficient_at_that_power_factor_microvolt_per_K": {"300 K": 127, "600 K": 171, "900 K": 184}, "gap_of_these_bands_eV": 2.73}, "structure": {"cell": {"a": 8.005, "b": 4.789, "c": 8.571}, "sites": [["K", "4c", 0.0108, 0.25, 0.1867], ["Na", "4c", 0.1471, 0.25, 0.5758], ["Se", "4c", 0.2801, 0.25, 0.8958]], "relaxed_in": "r²SCAN+rVV10", "starting_structure": "a measured one from the Crystallography Open Database"}, "ground_state": {"method": "r²SCAN+rVV10", "program": "dft", "energy_above_hull_meV_per_atom": 0, "magnetic_order": "none"}, "notes_on_the_results": {"notes": ["The bands have a gap of 2.73 eV, against a gap of 2.81 eV without spin–orbit coupling.", "Within 0.3 eV of their top, the valence bands have maxima at Γ (one valley), at Γ (one valley, 0.06 eV lower) and at Γ (one valley, 0.29 eV lower).", "The sums count the calculated bands' states within 1.2 eV of the band edges, with BoltzTraP2's limit on the Fermi function's argument (fd._FD_XMAX) set to 60. For the second set, our script finds the mean squared velocity at each energy in bins of 0.005 meV, on up to eight randomly shifted k-meshes.", "BoltzTraP2 interpolated the bands from 238 k-points that symmetry leaves distinct, and misses further points near the edges by about 1 meV. The crystal's lattice planes lie up to 8.6 Å apart, so each k-point near a band edge was put on a line of 16 across the zone, at right angles to those planes. As a check, the sums were repeated with lines of half as many, and with a Fourier series that is smoother from one line to the next, each time with other random shifts. That changes the given tables of Seebeck coefficients and conductivities by 3% or less, with a coefficient's size taken as at least 86 μV/K and at most 500.", "The highest power factor is sought among the dopings of 10¹⁷ to 10²¹ per cm³ that give the coefficient the carriers' own sign, and leave the Fermi level within 0.5 eV of the gap. At 900 K it is still rising at one of those limits."]}, "run_times": {"this_property": ["r²SCAN single point, 2 runs (12 atoms): 6 s (45 k-points) and 15 s (128 k-points) on 4 vCPUs (AMD EPYC).", "r²SCAN single point with band energies (12 atoms, 45 k-points, bands at 67 k-points): 7 s on 16 vCPUs (AMD EPYC).", "r²SCAN single point with band energies (12 atoms, 45 k-points, bands at 4 k-points): 7 s on 4 vCPUs (AMD EPYC).", "r²SCAN+SOC single point with band energies, 3 runs (12 atoms, 45 k-points): from 14 s (bands at 35 k-points) to 18 s (bands at 36 k-points) on 16 vCPUs (AMD EPYC), summing to 46 s.", "r²SCAN+SOC single point with band energies (12 atoms, 45 k-points, bands at 166 k-points): 32 s on 16 vCPUs (Intel Xeon).", "BoltzTraP2, band interpolation and Boltzmann transport, 3 runs (12 atoms, 11 bands): from 10 s (238 irreducible k-points) to 12 s (176 irreducible k-points) on 4 vCPUs (Intel Xeon), summing to 33 s.", "BoltzTraP2, band interpolation and search for valleys (12 atoms, 11 bands, 78 irreducible k-points): 3 s on 4 vCPUs (AMD EPYC).", "Together these used 27 vCPU-minutes."]}}